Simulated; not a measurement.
{"formula": "KHg(SCN)3", "space_group": "P2_1/m", "property": "Bader charges", "method": {"name": "r²SCAN, with Bader's analysis of the density", "program": "our DFT code", "known_error": "In our tests on over 100 crystals, our DFT code's and VASP's mean charges of an element differed by 0.01 e in the median, and by about 0.3 e at most, in perchlorates, where our DFT code's match a calculation with all the electrons."}, "notes": ["Sites are numbered by element in the order of the structure's list, and are given only where an element's atoms differ by 0.05 e or more.", "A Bader charge is not an oxidation state: in a salt it's usually smaller, and in an alloy it also counts how the atoms share the space.", "Our own script averages the atoms' charges, and gives any maximum of the density on a bond between two like atoms of a non-metal or metalloid to those atoms.", "The values leave out spin–orbit coupling.", "The remaining notes are on the crystal's structure and ground state.", "The gap in r²SCAN is typically 20 to 30% too narrow, by our tests."], "structure": {"cell": {"a": 11.028, "b": 4.073, "c": 11.386, "beta": 115.49}, "sites": [["K", "2e", 0.2118, 0.25, 0.0957], ["Hg", "2e", 0.7753, 0.25, 0.3559], ["C", "2e", 0.4744, 0.25, 0.8559], ["C", "2e", 0.704, 0.25, 0.599], ["C", "2e", 0.9672, 0.25, 0.2146], ["N", "2e", 0.5874, 0.25, 0.8758], ["N", "2e", 0.7665, 0.25, 0.7118], ["N", "2e", 0.9405, 0.25, 0.1037], ["S", "2e", 0.0073, 0.25, 0.3726], ["S", "2e", 0.3145, 0.25, 0.829], ["S", "2e", 0.6063, 0.25, 0.4404]], "relaxed_in": "r²SCAN", "starting_structure": "a measured one from the Crystallography Open Database"}, "values": {"mean_charges_e": {"K": 0.9, "Hg": 0.62, "C": 0.6, "N": -1.33, "S": 0.23}, "charges_of_unlike_sites_e": {"S1": 0.23, "S2": 0.18, "S3": 0.28}, "mean_basin_volumes_Å3": {"K": 21.2, "Hg": 24.1, "C": 11.4, "N": 23.1, "S": 27.1}}, "ground_state": {"method": "r²SCAN", "program": "our DFT code", "energy_above_hull_meV_per_atom": 247, "magnetic_order": "none"}, "run_times": {"this_property": ["Our DFT code, r²SCAN single point with Bader charges (22 atoms, 80 k-points): 15 s on 16 vCPUs (AMD EPYC)."]}}